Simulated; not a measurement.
{"formula": "Sb2OSe2", "space_group": "C2/m", "property": "effective masses", "method": {"name": "r²SCAN+rVV10 without spin–orbit coupling or phonons, as the bare bands' conductivity masses, averaged over each edge's carriers at 300 K", "program": "The DFT code and BoltzTraP2 26.3.1", "known_error": "In our tests against HSE06 with spin–orbit coupling, r²SCAN's mean masses were 8% off for the electrons of 12 semiconductors and 13% off for the holes of nine, which were mostly too light."}, "notes": ["The layers lie in the bc plane.", "A carrier's mass is the harmonic mean over directions.", "The distance to the next band is the least at one k-point, among the states within 0.1 eV of the edge.", "Spin–orbit coupling on its heavy atoms can change the masses markedly.", "Coordinates of k are in the reciprocal axes of the conventional cell.", "The remaining notes are on the crystal's structure and ground state.", "Without spin–orbit coupling, a narrow gap in r²SCAN+rVV10 of a compound of Sb, Te, Hg or Tl can be too wide as well as too narrow."], "structure": {"cell": {"a": 11.375, "b": 4.106, "c": 10.528, "beta": 103.53}, "sites": [["Sb", "4i", 0.1144, 0, 0.3786], ["Sb", "4i", 0.2009, 0, 0.8713], ["O", "4i", 0.2587, 0, 0.0677], ["Se", "4i", 0.3462, 0, 0.413], ["Se", "4i", 0.413, 0, 0.8119]], "relaxed_in": "r²SCAN+rVV10", "starting_structure": "a calculated one, made by putting other elements into a structure from the Materials Project or the Crystallography Open Database and relaxing it with the learned potential PET-OMat"}, "values": {"electron_mass_mₑ": 0.4, "electron_masses_by_direction_mₑ": {"along a": 0.14, "normal to the ab plane": 4.6, "along b": 5.1}, "electron_mass_within_layers_mₑ": 2.5, "electron_density_of_states_mass_mₑ": 1.2, "effective_density_of_conduction_states_at_300_K_per_cm3": 3.3e+19, "conduction_bottom_at": "zone-boundary point k = (1, 0, −0.5)", "distance_to_the_next_conduction_band_eV": 0.54, "hole_mass_mₑ": 1.2, "hole_masses_by_direction_mₑ": {"at 19° from the normal to the ab plane": 0.79, "along b": 0.98, "at 19° from a": 4.8}, "hole_mass_within_layers_mₑ": 1.0, "hole_density_of_states_mass_mₑ": 3.9, "effective_density_of_valence_states_at_300_K_per_cm3": 2e+20, "valence_top_at": "near k = (0.87, 0.27, −0.47)", "distance_to_the_next_valence_band_eV": 0.06}, "ground_state": {"method": "r²SCAN+rVV10", "program": "dft", "energy_above_hull_meV_per_atom": 6, "magnetic_order": "none"}, "run_times": {"this_property": ["r²SCAN+rVV10 single point with band energies, 6 runs (10 atoms, 48 k-points): from 9 s (bands at 58 k-points) to 14 s (bands at 275 k-points) on 16 vCPUs (AMD EPYC), summing to 73 s.", "r²SCAN+rVV10 single point with band energies (10 atoms, 48 k-points, bands at 1 k-point): 8 s on 4 vCPUs (AMD EPYC).", "BoltzTraP2, band interpolation and Boltzmann transport (10 atoms, 4 bands, 696 irreducible k-points): 24 s on 4 vCPUs (Intel Xeon).", "Together these used 22 vCPU-minutes."]}}